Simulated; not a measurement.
{"formula": "Mg8RhAg2", "space_group": "Immm", "property": "Bader charges", "method": {"name": "r²SCAN, with Bader's analysis of the density", "program": "our DFT code", "known_error": "In our tests on over 100 crystals, our DFT code's and VASP's mean charges of an element differed by 0.01 e in the median, and by about 0.3 e at most, in perchlorates, where our DFT code's match a calculation with all the electrons."}, "notes": ["Sites are numbered by element in the order of the structure's list, and are given only where an element's atoms differ by 0.05 e or more.", "A Bader charge is not an oxidation state: in a salt it's usually smaller, and in an alloy it also counts how the atoms share the space.", "Our own script averages the atoms' charges, and gives any maximum of the density on a bond between two like atoms of a non-metal or metalloid to those atoms.", "Electrons between the atoms, as in an electride, count as an atom's unless the density has a maximum there."], "values": {"mean_charges_e": {"Mg": 1.41, "Rh": -4.99, "Ag": -3.14}, "charges_of_unlike_sites_e": {"Mg1": 1.34, "Mg2": 1.45, "Mg3": 1.43}, "mean_basin_volumes_Å3": {"Mg": 7.8, "Rh": 56.9, "Ag": 45.9}}, "structure": {"cell": {"a": 4.542, "b": 7.569, "c": 12.281}, "sites": [["Mg", "4g", 0, 0.3053, 0], ["Mg", "4i", 0, 0, 0.1366], ["Mg", "8l", 0, 0.2235, 0.3495], ["Rh", "2b", 0, 0.5, 0.5], ["Ag", "4j", 0.5, 0, 0.3014]], "relaxed_in": "r²SCAN", "starting_structure": "a calculated one from the Alexandria database"}, "ground_state": {"method": "r²SCAN", "program": "our DFT code", "energy_above_hull_meV_per_atom": 36, "magnetic_order": "none"}, "run_times": {"this_property": ["Our DFT code, r²SCAN single point with Bader charges (11 atoms, 540 k-points): 16 s on 16 vCPUs (AMD EPYC)."]}}